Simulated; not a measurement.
{"formula": "Cr3Pd12Ag", "space_group": "P4/mmm", "property": "orbital make-up of the electronic states", "method": {"name": "r²SCAN, with Löwdin's projections of the states", "program": "our DFT code", "known_error": "In our tests on 61 crystals, our DFT code and VASP agreed within 0.05 eV on a centre and 1 point on a share nine times in ten, but another choice of orbitals often changes a share by 10 to 60% of itself, and typically moves a centre by 0.1 eV, or by 0.3 for an early metal's d and 0.7 for a metal's p."}, "notes": ["Our DFT code projects the states on free atoms' orbitals, made orthogonal by Löwdin's method, and our own script averages over energy, so counts and shares are approximate.", "A shell's centre is the mean energy of the middle 80% of its filled states, over all its element's atoms, and its marks are the means around their 10% and 90% points. Its count includes its share of the bonds, so a formally empty shell has one too.", "Energies are from the Fermi level, and states are counted down to −12 eV, or −17 for Cr 3d. A shell may have gaps between its marks, so its centre is a mean and needn't be a level. Weight in a distant band can pull a mark far out, and the centre too.", "Densities of states are of both spins, and are converged to about 5%, except beside narrow peaks and in dips. Those at the Fermi level are averaged over about 0.1 eV, so beside a steep edge they take in its tail.", "The rest of the states lies in shells that aren't named, such as most elements' outer s, or in no orbital, as between the atoms. Most metals' empty p shells aren't projected on, so their neighbours' counts and shares take in part of that weight.", "The remaining notes are on the crystal's structure and ground state.", "r²SCAN puts the magnetic metals Cr, Fe and Co too low in energy beside many of their compounds, so one that has been made can seem unstable, most of all where that element is among its competing phases.", "r²SCAN can give a metal moments that are too large, or that the real one lacks, and can choose the wrong order."], "values": {"filled_shells": {"Cr 3d": {"electrons_per_atom": 4.8, "centre_eV": -1.85, "lower_mark_eV": -4.3, "upper_mark_eV": -0.3}, "Pd 4d": {"electrons_per_atom": 9.3, "centre_eV": -2.68, "lower_mark_eV": -4.7, "upper_mark_eV": -0.7}, "Ag 4d": {"electrons_per_atom": 9.8, "centre_eV": -4.28, "lower_mark_eV": -5.3, "upper_mark_eV": -1.9}}, "states_at_the_fermi_level_per_eV_per_atom": 1.36, "mean_states_per_eV_per_atom_in_ranges_from_the_fermi_level": {"−1.5 to 0 eV": 1.5, "−0.3 to 0 eV": 1.51, "0 to 0.3 eV": 0.85, "0 to 1.5 eV": 0.44}, "shares_at_the_fermi_level_percent": {"Pd 4d": 68, "Cr 3d": 24, "Ag 4d": 1, "the rest": 7}, "states_at_the_fermi_level_per_eV_per_atom_of_its_element": {"Cr 3d": 1.75, "Pd 4d": 1.24, "Ag 4d": 0.14}}, "structure": {"cell": {"a": 3.91, "c": 15.615}, "sites": [["Cr", "1a", 0, 0, 0], ["Cr", "2g", 0, 0, 0.2485], ["Pd", "1c", 0.5, 0.5, 0], ["Pd", "1d", 0.5, 0.5, 0.5], ["Pd", "2h", 0.5, 0.5, 0.2469], ["Pd", "4i", 0, 0.5, 0.124], ["Pd", "4i", 0, 0.5, 0.3699], ["Ag", "1b", 0, 0, 0.5]], "relaxed_in": "r²SCAN", "starting_structure": "a calculated one from the Alexandria database"}, "ground_state": {"method": "r²SCAN", "program": "our DFT code", "energy_above_hull_meV_per_atom": 4, "magnetic_order": "antiferromagnetic"}, "notes_on_the_results": {"notes": ["Within 1.5 eV of the Fermi level the density of states, per eV and atom and averaged over about 0.1 eV, is highest (2.02) at the lower end of that range. Within 1.5 eV of the Fermi level it is lowest (0.24) at the upper end of that range."]}, "run_times": {"this_property": ["Our DFT code, r²SCAN single point with density of states (32 atoms, 7×7×7 k-mesh, 12×12×12 k-mesh for the density of states, spin-polarised): 12 min on 16 vCPUs (Intel Xeon)."]}}